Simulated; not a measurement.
{"formula": "CrFe4Rh5", "space_group": "P4/mmm", "property": "electric field gradients and quadrupole couplings", "method": {"name": "r²SCAN", "program": "dft", "known_error": "In our tests on 74 crystals, none a known magnet or with a U, 83 quadrupole couplings lay typically 10% from the measured ones, but small ones can be far off, and in four salts with nearly degenerate d orbitals Fe's Mössbauer splittings were mostly 1.6 to 3 times too large."}, "notes": ["The gradients are for atoms at rest. Vzz is the tensor's principal value of largest size. A coupling is the size of eQVzz/h, for the isotope's tabulated quadrupole moment Q (Stone, IAEA, INDC(NDS)-0833, 2021). A site's number counts its element's sites in the structure's order.", "The gradients are those of the magnetic state, whose order, uneven filling of the orbitals or slight distortion can give a site a gradient or an asymmetry that the structure's symmetry forbids. Where it makes a site's atoms differ, the largest is given. An NQR line leaves out the hyperfine field of that order, which would split it.", "The remaining notes are on the crystal's structure and ground state.", "r²SCAN puts the magnetic metals Cr, Fe and Co too low in energy beside many of their compounds, so one that has been made can seem unstable, most of all where that element is among its competing phases.", "r²SCAN can give a metal moments that are too large, or that the real one lacks, and can choose the wrong order."], "caution": "The crystal's structure or ground state is in some doubt; see the notes after the results.", "values": {"sites": {"Cr": {"Vzz_1e21_V_per_m2": -1.43, "asymmetry": 0.0, "Vzz_axis": "along c", "isotope": "53Cr", "quadrupole_coupling_size_MHz": 5.19, "highest_NQR_line_MHz": 2.59}, "Fe1": {"Vzz_1e21_V_per_m2": -0.45, "asymmetry": 0.0}, "Fe2": {"Vzz_1e21_V_per_m2": -0.49, "asymmetry": 0.0}, "Rh1": {"Vzz_1e21_V_per_m2": -0.12, "asymmetry": 0.0}, "Rh2": {"Vzz_1e21_V_per_m2": 1.06, "asymmetry": 0.0}, "Rh3": {"Vzz_1e21_V_per_m2": -0.46, "asymmetry": 0.0}}}, "structure": {"cell": {"a": 2.991, "c": 15.102}, "sites": [["Cr", "1a", 0, 0, 0], ["Fe", "2g", 0, 0, 0.2008], ["Fe", "2g", 0, 0, 0.4005], ["Rh", "1d", 0.5, 0.5, 0.5], ["Rh", "2h", 0.5, 0.5, 0.1037], ["Rh", "2h", 0.5, 0.5, 0.3016]], "relaxed_in": "r²SCAN", "starting_structure": "a calculated one from the Alexandria database"}, "ground_state": {"method": "r²SCAN", "program": "dft", "energy_above_hull_meV_per_atom": 28, "magnetic_order": "ferromagnetic"}, "notes_on_the_results": {"notes": ["By Löwdin's projections, Cr's d orbitals hold 4.92 electrons, and dxy + dx²−y² − (dxz + dyz)/2 − dz² is −0.08, with z along the axis of Vzz. These counts move charge from anions to cations, so they compare only between sites with like neighbours, and to about 0.03 electron. A positive imbalance makes Vzz more positive, but uneven p orbitals, which aren't counted, often outweigh it.", "At Fe1, Fe2, Rh1, Rh2 and Rh3, a coarser mesh of k-points may change the gradient by up to a quarter, or by 0.04 × 10²¹ V/m² where it is small.", "The remaining notes are on the crystal's structure and ground state.", "The ground state leaves out spin–orbit coupling, which is strong on Rh, and can change or remove the moments, and with them the order and any gap."]}, "run_times": {"this_property": ["r²SCAN single point with electric field gradients, 2 runs (10 atoms, spin-polarised): 60 s (1,350 k-points) and 61 s (2,888 k-points) on 16 vCPUs.", "r²SCAN single point (10 atoms, 676 k-points, spin-polarised): 37 s on 16 vCPUs (Intel Xeon).", "Together these used 42 vCPU-minutes."]}}